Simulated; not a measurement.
{"formula": "Ca2Ir2In3Ga", "space_group": "Cm", "property": "Bader charges", "method": {"name": "r²SCAN, with Bader's analysis of the density", "program": "our DFT code", "known_error": "In our tests on over 100 crystals, our DFT code's and VASP's mean charges of an element differed by 0.01 e in the median, and by about 0.3 e at most, in perchlorates, where our DFT code's match a calculation with all the electrons."}, "notes": ["A Bader charge is not an oxidation state: in a salt it's usually smaller, and in an alloy it also counts how the atoms share the space.", "Our own script averages the atoms' charges, and gives any maximum of the density on a bond between two like atoms of a non-metal or metalloid to those atoms.", "Electrons between the atoms, as in an electride, count as an atom's unless the density has a maximum there.", "The values leave out spin–orbit coupling."], "values": {"mean_charges_e": {"Ca": 1.39, "Ir": -1.61, "In": 0.11, "Ga": 0.12}, "mean_basin_volumes_Å3": {"Ca": 14.0, "Ir": 27.3, "In": 23.7, "Ga": 18.7}}, "structure": {"cell": {"a": 10.512, "b": 4.213, "c": 7.792, "beta": 90.77}, "sites": [["Ca", "2a", 0, 0, 0], ["Ca", "2a", 0.1322, 0, 0.5246], ["Ir", "2a", 0.2765, 0, 0.9885], ["Ir", "2a", 0.8431, 0, 0.5125], ["In", "2a", 0.4135, 0, 0.3022], ["In", "2a", 0.4241, 0, 0.7039], ["In", "2a", 0.708, 0, 0.2029], ["Ga", "2a", 0.7273, 0, 0.8094]], "relaxed_in": "r²SCAN", "starting_structure": "a calculated one from the Open Quantum Materials Database"}, "ground_state": {"method": "r²SCAN", "program": "our DFT code", "energy_above_hull_meV_per_atom": 28, "magnetic_order": "none"}, "run_times": {"this_property": ["Our DFT code, r²SCAN single point with Bader charges (8 atoms, 540 k-points): 18 s on 16 vCPUs (AMD EPYC)."]}}